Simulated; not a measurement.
{"formula": "PdTeO4", "space_group": "Pbcn", "property": "magnetic ground state among collinear orders", "method": {"name": "r²SCAN", "program": "dft", "known_error": "On insulators without a U in our tests, it told rightly whether a magnet has a net moment or is an antiferromagnet in 124 of 135, missed measured ordered moments by 0.4 μB on average, and gave an order to 9 of 22 that really have none. Its competing phases and elements may have used any of our builds. Put on one zero, their energies agreed within 0.13 meV per atom in nine of ten, but about one magnetic run in fifty ended in another state."}, "notes": ["The moments are spins alone, and a site's is that within a sphere whose radius is about 0.4 of its atom's shortest bond.", "A label such as O2 counts that element's sites, in the structure's order.", "The values with spin–orbit coupling rest on a further run, with no atom moved and the spins started along c. All the others leave it out."], "caution": "Some of these results are doubtful; see the notes after them.", "structure": {"cell": {"a": 4.779, "b": 5.655, "c": 10.674}, "sites": [["Pd", "4a", 0, 0, 0], ["Te", "4c", 0, 0.3277, 0.25], ["O", "8d", 0.179, 0.3011, 0.0933], ["O", "8d", 0.243, 0.0648, 0.3207]], "relaxed_in": "r²SCAN", "starting_structure": "a calculated one from the Alexandria database"}, "values": {"magnetic_order": "antiferromagnetic", "kind_of_order_is_decided_in_this_method": true, "net_moment_μB_per_formula_unit": 0.0, "site_moments_μB": {"Pd": [1.17, -1.17], "O2": [0.06, -0.06]}, "with_spin_orbit": {"sizes_of_spin_moments_μB": {"Pd": 1.17}}, "without_it_on_the_same_k_points": {"sizes_of_spin_moments_μB": {"Pd": 1.17}}, "list_of_orders": [{"order": "the ground state's order (spins opposed in all of the Pd–Pd pairs at 3.71 Å and none at 5.33 Å)", "energy_meV_per_magnetic_atom": -100}, {"order": "spins opposed in all of the Pd–Pd pairs at 3.71 Å and all at 5.33 Å", "energy_meV_per_magnetic_atom": -89}, {"order": "spins opposed in half of the Pd–Pd pairs at 3.71 Å and half at 5.33 Å", "energy_meV_per_magnetic_atom": -62}, {"order": "spins opposed in none of the Pd–Pd pairs at 3.71 Å and all at 5.33 Å", "energy_meV_per_magnetic_atom": -26}, {"order": "parallel spins", "energy_meV_per_magnetic_atom": 0}]}, "ground_state": {"method": "r²SCAN", "program": "dft", "energy_above_hull_meV_per_atom": 68}, "notes_on_the_results": {"notes": ["By their coarse meshes of k-points, the list's energies can be several meV off.", "Spins are opposed in all of the Pd–Pd pairs at 3.70 Å and in none at 4.78 Å. The spins form alternating (010) layers, 2.8 Å apart.", "This is the lowest state found from 17 collinear starts. The list's distances and energies, per Pd, are from rougher runs with fewer k-points, on one structure close to the final one. With the two compared states relaxed and with the full k-points, this state lies 93 meV per Pd below parallel spins. The list leaves out further states, from −13.4 up.", "Parallel spins gain 126 meV per Pd over the state without moments, to which they first led, when they are relaxed from the opposed order's symmetrised structure and larger moments. That shifts atoms by up to 0.14 Å, and the gain includes any tilts or other moves that come with it. The comparison of the orders is with that state.", "Without a U, the gap in r²SCAN of a compound with moments on an open d shell can be several times too narrow."]}}